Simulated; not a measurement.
{"formula": "PtS2", "space_group": "R-3m", "property": "point defect", "of": {"defect": "interstitial S"}, "method": {"name": "HSE06 supercell at one k-point, with the atoms held where r²SCAN+rVV10 left them after a search in PBEsol, and corrected for its size", "program": "VASP 6.6.1, with our DFT code for the band gap and the permittivities, and pydefect 0.10.1 for the correction"}, "notes": ["Charges from 0 to −2 were calculated, in a supercell of 48 atoms whose images lie 9.8 Å apart. There, at one mean-value k-point, away from Γ, VASP relaxed twelve defect structures with PBEsol, and then, with r²SCAN+rVV10, the best at each charge that the defect held. A relaxation stops, often at its first step in the second functional, once it is predicted to gain under 4 meV more in the first or 8 meV in the second, and that gain is counted. One that runs out of steps may have up to 50 meV left. The size correction (after Kumagai and Oba) uses a static permittivity of 6.2 to 15.1 by axis.", "Only the nearest neighbours are listed, so longer bonds may be left out.", "The remaining notes are on the crystal's structure and ground state.", "The gap in r²SCAN+rVV10 is typically 20 to 30% too narrow, by our tests."], "values": {"host_band_gap_eV": 1.76, "stable_charges": [0], "further_charges_may_be_stable": true, "transition_levels": []}, "structure": {"cell": {"a": 3.529, "c": 16.569}, "sites": [["Pt", "3a", 0, 0, 0], ["S", "6c", 0, 0, 0.2583]], "relaxed_in": "r²SCAN+rVV10", "starting_structure": "a calculated one from the Open Quantum Materials Database"}, "ground_state": {"method": "r²SCAN+rVV10", "program": "our DFT code", "energy_above_hull_meV_per_atom": 9, "magnetic_order": "none"}, "notes_on_the_results": {"notes": ["VASP then ran HSE06 on one of the defect's structures and on the perfect cell, with the atoms held. Those are the states that were stable in r²SCAN or might become so, and the hybrid hasn't tested any other charge. The valence-band top is the perfect cell's highest level, moved by r²SCAN's step from its k-point to the true top, and the gap of 1.8 eV is HSE06's by our DFT code. These values leave out spin–orbit coupling, which widens the ground state's gap by 0.02 eV.", "The defect is neutral at every Fermi level, with no level found in the gap. No positive state was found to be stable in the gap. No negative state was found to be stable in the gap.", "Counting from the valence-band top, the study from r²SCAN+rVV10's energies, in the same gap, has no level in the gap.", "At a charge of 0, it has 1 S at 1.96 Å and 1 Pt at 2.30 Å, and one S atom has moved 0.9 Å away from it.", "No run was made at a positive charge, since the search stops where PBEsol shows no level of the defect's own for more holes, so such a state isn't ruled out.", "The remaining notes are on the crystal's structure and ground state.", "The crystal lies 9 meV per atom above another structure of this formula, a measured one (COD 1541044) in space group P-3m1."], "on_the_method": {"known_error": "This sort of defect wasn't checked systematically, but donors' levels deeper than 0.1 eV were 0.3 eV from measured ones on average, and anion vacancies' 0.5 eV."}}, "run_times": {"this_property": ["Our DFT code, r²SCAN single point, 2 runs (3 atoms): 4 s (196 k-points) and 9 s (784 k-points) on 4 vCPUs.", "Our DFT code, r²SCAN single point with band energies, 2 runs (3 atoms, 196 k-points): 4 s (bands at 31 k-points) and 5 s (bands at 100 k-points) on 4 vCPUs (Intel Xeon).", "Our DFT code, HSE06 single point with band energies, 2 runs (3 atoms, 256 k-points): 11 s (bands at 1 k-point) and 16 s (bands at 4 k-points) on 16 vCPUs.", "Our DFT code, r²SCAN single point with band energies (3 atoms, 320 k-points, bands at 4 k-points): 4 s on 4 vCPUs (AMD EPYC).", "Our DFT code, r²SCAN DFPT Γ-point phonons, permittivity and Born charges with their ground state (3 atoms, 392 k-points, further k-points of its own for the field's response): 26 s on 4 vCPUs (Intel Xeon).", "pydefect, finite-size charge corrections, 7 runs: 2 s each on 4 vCPUs (AMD EPYC), summing to 14 s.", "Its runs, timed or not, include those on the perfect crystal, and the semilocal search for the defect's structures."]}}